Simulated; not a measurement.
{"formula": "Nb2MoO8", "space_group": "P1", "property": "surface energy and band edges", "of": {"face": "(1 0 1)", "terminations": ["O, with NbO at 0.40 Å, O at 0.80 Å and O at 1.31 Å beneath it as cut", "O, with O at 0.94 Å and NbO at 1.34 Å beneath it as cut"]}, "method": {"name": "r²SCAN on a slab", "program": "dft"}, "notes": ["The cut breaks 4.9 Nb–O (2.00 to 2.01 Å) and 2.4 Mo–O (2.15 Å) bonds per nm², for the two new faces together.", "The slab's two sides differ, so its energy and stress are their means, and any pair of numbers is in the order of the terminations.", "The slab is bare and stoichiometric. A learned potential (PET-OMat) chose its cut.", "The remaining notes are on the crystal's structure and ground state.", "The gap in r²SCAN is typically 20 to 30% too narrow, by our tests."], "caution": "Some of these results are doubtful; see the notes after them.", "structure": {"cell": {"a": 3.855, "b": 3.982, "c": 10.274, "alpha": 89.59, "beta": 79.19, "gamma": 89.85}, "sites": [["Nb", "1a", 0, 0, 0], ["Nb", "1a", 0.3686, 0.1323, 0.2625], ["Mo", "1a", 0.2764, 0.1532, 0.6317], ["O", "1a", 0.1059, 0.0658, 0.8135], ["O", "1a", 0.238, 0.5828, 0.6315], ["O", "1a", 0.2877, 0.0742, 0.4492], ["O", "1a", 0.3681, 0.5784, 0.2603], ["O", "1a", 0.4761, 0.0607, 0.0486], ["O", "1a", 0.7226, 0.0939, 0.6315], ["O", "1a", 0.8936, 0.072, 0.2135], ["O", "1a", 0.9983, 0.5542, 0.0014]], "relaxed_in": "r²SCAN", "starting_structure": "a calculated one from the Alexandria database", "slab": {"atoms": 55, "thickness_A": 18.9, "surface_cell": {"a": 3.98, "b": 10.27, "gamma": 89.6}}}, "values": {"mean_surface_energy_J_per_m2": null, "ionisation_energy_eV": null, "electron_affinity_eV": null}, "ground_state": {"method": "r²SCAN", "program": "dft", "energy_above_hull_meV_per_atom": 14, "magnetic_order": "none"}, "notes_on_the_results": {"notes": ["As cut, the slab has an electric field inside, from a polar cut or from charge that passes between its sides, and it wasn't relaxed. Another termination of this face needn't have one. Such a field tilts a slab's levels, and makes its energy depend on its thickness. So its figures are unreliable, and none is given as a value."], "on_the_method": {"known_error": "None applies, since it gives no value."}}, "run_times": {"this_property": ["The learned potential PET-OMat, first guess at the structure, which DFT may not use (11 atoms): 11 s on 4 vCPUs (Intel Xeon).", "The learned potential PET-OMat, screening and relaxations of candidate slabs, 6 runs (at most 128 atoms): from 83 s (1 face) to 9.2 min (14 faces) on 16 vCPUs, summing to 23 min.", "r²SCAN single point, 21 runs: from 26 s (33 atoms, 36 k-points, cell with vacuum) to 7.2 min (110 atoms, 40 k-points, cell with vacuum) on 16 vCPUs (AMD EPYC), summing to 35 min.", "r²SCAN single point, 7 runs: from 10 s (11 atoms, 84 k-points) to 18 s (22 atoms, 42 k-points) on 4 vCPUs (AMD EPYC), summing to 96 s.", "r²SCAN single point with band energies, 2 runs (11 atoms, bands at 1 k-point): 9 s (50 k-points) and 10 s (60 k-points) on 4 vCPUs (AMD EPYC).", "HSE06 single point with band energies (11 atoms, 60 k-points, bands at 4 k-points): 25 s on 16 vCPUs (AMD EPYC).", "Together these used 15 vCPU-hours.", "These runs were for 8 cuts of its faces together."]}}